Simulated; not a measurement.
{"formula": "Na2Pt(BO3)2", "space_group": "R-3", "property": "electric field gradients and quadrupole couplings", "method": {"name": "r²SCAN", "program": "dft", "known_error": "In our tests on 74 crystals, 83 quadrupole couplings of various elements lay typically 10% from the measured ones, and within 25% four times in five, though small ones can be far off."}, "notes": ["The gradients are for atoms at rest. Vzz is the tensor's principal value of largest size. A coupling is the size of eQVzz/h, for the isotope's tabulated quadrupole moment Q (Stone, IAEA, INDC(NDS)-0833, 2021).", "Spin–orbit coupling is left out, which can move the gradients at and beside Pt. In our tests it moved some heavy elements' by next to nothing, and Bi's in Bi₂Se₃ by over half.", "The remaining notes are on the crystal's structure and ground state.", "In our tests on compounds of Rh, Ir, Pd, Pt or Au with oxygen or a halogen, the gap in r²SCAN was typically 30 to 50% narrower than HSE06's, which may itself be too wide."], "structure": {"cell": {"a": 4.885, "c": 16.324}, "sites": [["Na", "6c", 0, 0, 0.1879], ["Pt", "3a", 0, 0, 0], ["B", "6c", 0, 0, 0.4009], ["O", "18f", 0.0313, 0.4104, 0.2603]], "relaxed_in": "r²SCAN", "starting_structure": "a calculated one, made by putting other elements into a structure from the Materials Project or the Crystallography Open Database and relaxing it with the learned potential PET-OMat"}, "values": {"sites": {"Na": {"Vzz_1e21_V_per_m2": -0.53, "asymmetry": 0.0, "isotope": "23Na", "quadrupole_coupling_size_MHz": 1.32, "highest_NQR_line_MHz": 0.661}, "Pt": {"Vzz_1e21_V_per_m2": null}, "B": {"Vzz_1e21_V_per_m2": 2.79, "asymmetry": 0.0, "Vzz_axis": "along c", "isotope": "11B", "quadrupole_coupling_size_MHz": 2.74, "highest_NQR_line_MHz": 1.37}, "O": {"Vzz_1e21_V_per_m2": 11.5, "asymmetry": 0.72, "isotope": "17O", "quadrupole_coupling_size_MHz": 7.11, "highest_NQR_line_MHz": 1.97}}}, "ground_state": {"method": "r²SCAN", "program": "dft", "energy_above_hull_meV_per_atom": 11, "magnetic_order": "none"}, "notes_on_the_results": {"notes": ["In 10²¹ V/m², Vzz comes out as +0.18 (asymmetry 0.00) at Pt. That isn't given as a value, since it's what is left of large parts that cancel, on which our codes have disagreed.", "By Löwdin's projections, B's p orbital along the axis of Vzz holds 0.52 electrons, and the two across it 0.64 each on average. These counts move charge from anions to cations, so they compare only between sites with like neighbours, and to about 0.03 electron. In our tests an imbalance of under 0.2 electron followed the gradient poorly."]}, "run_times": {"this_property": ["r²SCAN single point with electric field gradients (11 atoms, 432 k-points): 12 s on 4 vCPUs (Intel Xeon).", "r²SCAN single point (11 atoms, 432 k-points): 21 s on 4 vCPUs (Intel Xeon).", "Together these used 2.2 vCPU-minutes."]}}